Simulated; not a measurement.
{"formula": "Zr6NbBi2", "space_group": "P-62m", "property": "optical response and colour of a metal", "method": {"name": "r²SCAN", "program": "dft", "known_error": "In our tests on 21 metals, its reflectance near 633 nm missed the measured one by 4 percentage points in the median, but by 19 to 28 in copper, TiN and AuAl₂, and in an earlier test by 38 in VN."}, "notes": ["The spectrum is that of independent particles, without local fields or spin–orbit coupling. The free electrons' damping isn't calculated, but taken as 0.1 eV. The transitions between bands are smeared by 0.1 eV, and their lifetimes, which would smooth peaks and dips, are left out.", "A reflectance is a flat surface's at normal incidence, and the colour is that of its mirror reflection in daylight. They and ε are means over polarisations. The film is free-standing and has that mean ε, and the sunlight is AM1.5G. The sphere is far smaller than the wavelength, and a value for a range is a mean over photon energy.", "The lowest plasmon is taken as the first energy at which ε₁ rises through zero with an ε₂ under 2, or under 5 if that zero is sharp. The strongest peak of energy loss can lie far higher. Over 8 eV ε₁ often grazes zero, so the plasmon can be many eV wide, and another zero could have counted. Its energy hasn't been tested against measurement."], "values": {"unscreened_plasma_energy_of_free_electrons_eV": 2.12, "least_unscreened_plasma_energy_over_polarisations_eV": 2.06, "polarisation_of_plasmon_and_onset": "none, as they are those of the mean ε", "lowest_plasmon_eV": 16.74, "interband_onset_eV": null, "reflectance_percent": {"450 nm": 48, "550 nm": 53, "633 nm": 57, "650 nm": 59}, "permittivity_at_633_nm": {"ε1": -1.5, "ε2": 24}, "interband_ε2": {"0.5 eV": 76, "0.75 eV": 59, "1 eV": 41, "1.25 eV": 33, "1.5 eV": 26, "2 eV": 23, "3 eV": 16, "5 eV": 12}, "plasmonic_quality_−ε1/ε2_at_633_nm": 0.06, "colour_CIELAB": {"L*": 78, "a*": 1, "b*": 5, "C*": 5}, "sunlight_absorbed_by_an_opaque_piece_percent": 42, "daylight_through_a_10_nm_film_percent": 22, "width_of_hyperbolic_range_eV": 0.0, "absorption_of_a_small_sphere_in_water_um2_per_um3": {"400 to 700 nm": 14, "700 to 1350 nm": 4.3}, "mean_interband_ε2_from_800_to_2500_nm": 45}, "structure": {"cell": {"a": 7.958, "c": 3.81}, "sites": [["Zr", "3f", 0.3981, 0, 0], ["Zr", "3g", 0.754, 0, 0.5], ["Nb", "1a", 0, 0, 0], ["Bi", "2d", "1/3", "2/3", 0.5]], "relaxed_in": "r²SCAN", "starting_structure": "a calculated one from the Alexandria database"}, "ground_state": {"method": "r²SCAN", "program": "dft", "energy_above_hull_meV_per_atom": 24, "magnetic_order": "none"}, "notes_on_the_results": {"notes": ["The free electrons' plasma energy is 2.12 eV (2.1 across c and 2.2 along c). The mean ε₁ first rises through zero at 0.23 eV, but with an ε₂ of 138 that is too damped to count as a plasmon. The lowest zero that is sharp, or has little loss, is the plasmon at 16.74 eV.", "The mean ε₂ of the transitions between bands is already over 1 at 0.3 eV, the lowest energy that is looked at, so no onset is given. A clear window, in which it stays under 1 just above the plasmon, is looked for only where the plasmon lies under 5 eV.", "At 633 nm, depending on the polarisation, it reflects 59% across c and 53% along c, a contrast of 6 points.", "The absorption of a small sphere of it in water has no strong, clear peak between 0.5 and 5 eV, but rises to 46 μm² per μm³ by 5 eV. The sphere's plasmon needs ε₁ near −3.5 and a small ε₂.", "From 3.01 eV to 3.69 eV, ε₁ is negative for one polarisation and positive for another, and that is the widest of several such stretches. But to count as hyperbolic it has to be larger in size than ε₂ in both, and no such range is 0.05 eV wide. Within that stretch it comes nearest at 3.57 eV, where ε is 2.6 + 16i across c and −2.6 + 16i along c."]}, "run_times": {"this_property": ["r²SCAN single point with independent-particle optics (9 atoms, 432 k-points, 153 bands, k·p interpolation between the k-points): 75 s on 4 vCPUs (AMD EPYC)."]}}